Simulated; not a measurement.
{"formula": "BaSr4Pd", "space_group": "C2/c", "property": "orbital make-up of the electronic states", "method": {"name": "r²SCAN, with Löwdin's projections of the states", "program": "our DFT code", "known_error": "In our tests on 61 crystals, our DFT code and VASP agreed within 0.05 eV on a centre and 1 point on a share nine times in ten, but another choice of orbitals often changes a share by 10 to 60% of itself, and typically moves a centre by 0.1 eV, or by 0.3 for an early metal's d and 0.7 for a metal's p."}, "notes": ["Our DFT code projects the states on free atoms' orbitals, made orthogonal by Löwdin's method, and our own script averages over energy, so counts and shares are approximate."], "caution": "Some of these results are doubtful; see the notes after them.", "structure": {"cell": {"a": 19.583, "b": 7.511, "c": 8.432, "beta": 106.61}, "sites": [["Ba", "4e", 0, 0.079, 0.25], ["Sr", "8f", 0.1041, 0.4149, 0.9543], ["Sr", "8f", 0.2034, 0.0752, 0.6591], ["Pd", "4c", 0.25, 0.25, 0]], "relaxed_in": "r²SCAN", "starting_structure": "a calculated one from the Alexandria database"}, "values": {"filled_shells": null, "shares_at_the_fermi_level_percent": null}, "ground_state": {"method": "r²SCAN", "program": "our DFT code", "energy_above_hull_meV_per_atom": 11, "magnetic_order": "none", "kind_of_order_is_decided_in_this_method": false}, "notes_on_the_results": {"notes": ["A run for this analysis departs from the ground state's: a moment differs by 0.17 μB. So one of the two isn't converged, or they are in different states. For that reason its figures, which follow, don't count as the crystal's values. Filled states per atom, of the shells that this analysis covers, with their centre, and in brackets their mean energies around the 10% and the 90% mark: Ba 5p, 6.0 electrons at −14.82 eV (−14.91 to −14.72); Pd 4d, 9.8 electrons at −2.97 eV (−3.05 to −2.84). Energies are from the Fermi level, and states are counted down to −12 eV, or −17 for Ba 5p. A shell may have gaps between its marks, and a little weight in a distant band can pull either one far out.", "A run for this analysis departs from the ground state's: a moment differs by 0.17 μB. So one of the two isn't converged, or they are in different states. For that reason its figures, which follow, don't count as the crystal's values. States at the Fermi level, per eV and per atom of each element: Ba 5d 1.547, Sr 4d 0.665 and Pd 4d 0.041. So the states there are 29% Ba 5d, 50% Sr 4d, 1% Pd 4d and 20% in other orbitals. The d shells of Ba and Sr are wide enough to take in part of their neighbours' states, so their shares can be too high. All the states, of both spins, per eV and atom: 0.884 at the Fermi level. Below it they average 0.811 over 0.3 eV and 0.720 over 1.5 eV, and above it 1.059 and 1.318. Within 1.5 eV of the Fermi level, and averaged over about 0.1 eV, that density is highest (1.61) at the upper end of that range. It is lowest (0.43) at the lower end of that range.", "The remaining notes are on the crystal's structure and ground state.", "No moments are counted, by the atomic spheres and the net moment, but the run that gives the ground state's energy is spin-polarised, which the real crystal may not be. Its spin density's absolute value adds up to 0.36 μB per atom. Other results here may be for a state without spin. A rougher run with a net moment of 2 μB held in the primitive cell lay 6.9 meV per atom lower, so a state with moments probably lies lower."]}, "run_times": {"this_property": ["Our DFT code, r²SCAN single point with density of states, 4 runs (12 atoms, 800-point k-mesh for the density of states, spin-polarised): from 4.3 min (5×5×5 k-mesh) to 10 min (448 k-points) on 16 vCPUs (AMD EPYC), summing to 28 min.", "Of these, the runs added for the analysis of the shells (methods run: r²SCAN) used 4.0 vCPU-hours.", "Of these, the runs added for the analysis of the Fermi level (methods run: r²SCAN) used 3.6 vCPU-hours.", "A calculation may also rest on runs that weren't added for it."]}}